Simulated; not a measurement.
{"formula": "Gd5Lu3O12", "space_group": "I2_12_12_1", "property": "vacancy", "of": {"defect": "O vacancy", "site": ["O", "8d", 0.1137, 0.1558, 0.3782], "charge": 0}, "method": {"name": "r²SCAN supercell, relaxed in a fixed cell", "program": "dft", "known_error": "In 25 pure metals the vacancy's energy was 0.3 eV from the measured one on average and up to 1.1 eV off, and O's in twelve oxides 0.8 eV and up to 1.9; no alloy or metallic compound was checked, and of magnetic compounds only two oxides, whose O vacancies were 0.3 and 0.9 eV too high."}, "notes": ["It is in a ferrimagnetic supercell of 80 atoms that repeats every 10.6 Å.", "In the compound the chemical potential of O is at most its element's, and wherever it is lower, the vacancy costs less by as much.", "Only the neutral defect was calculated, though in a crystal with a gap a charged one may cost less.", "An element's sites are numbered in the order in which the structure lists them.", "The remaining notes are on the crystal's structure and ground state.", "The gap in r²SCAN is typically 20 to 30% too narrow, by our tests.", "r²SCAN can choose the wrong magnetic order, or give one to a crystal that really has none."], "caution": "The crystal's structure or ground state is in some doubt; see the notes after the results.", "structure": {"cell": {"a": 10.626, "b": 10.629, "c": 10.655}, "sites": [["Gd", "4a", 0.0332, 0, 0.25], ["Gd", "4b", 0.25, 0.4687, 0], ["Gd", "4b", 0.25, 0.9666, 0], ["Gd", "4c", 0, 0.25, 0.0314], ["Gd", "4c", 0, 0.25, 0.5353], ["Lu", "4a", 0.5344, 0, 0.25], ["Lu", "8d", 0.2475, 0.2498, 0.7514], ["O", "8d", 0.1081, 0.3505, 0.876], ["O", "8d", 0.1137, 0.1558, 0.3782], ["O", "8d", 0.1181, 0.1088, 0.6575], ["O", "8d", 0.1226, 0.3877, 0.1541], ["O", "8d", 0.1534, 0.379, 0.6152], ["O", "8d", 0.155, 0.1223, 0.1116]], "relaxed_in": "r²SCAN", "starting_structure": "a guess, made by putting other elements into another crystal's structure, and relaxing or resizing it with learned potentials"}, "values": {"formation_energy_with_its_atom_put_in_its_element_eV": 6.83, "the_same_with_no_atom_moved_eV": 6.96, "element_as": "O₂ molecules", "change_of_net_moment_muB": 0.0}, "ground_state": {"method": "r²SCAN", "program": "dft", "energy_above_hull_meV_per_atom": 9, "magnetic_order": "ferrimagnetic", "kind_of_order_is_decided_in_this_method": false}, "notes_on_the_results": {"notes": ["Of the sites that DFT relaxed, the cheapest is O2.", "Relaxing moves the nearest atoms: 1 Lu by 0.09 Å outwards; 3 Gd by 0.05 Å outwards on average.", "The crystal's gap in r²SCAN is 3.78 eV, and the vacancy leaves 2.0 electrons in it, about 2.8 eV above the valence band.", "A learned potential (PET-OMat) gave DFT its first guesses, and found no other low minimum by pushing the atoms around this vacancy. Also relaxed: O4, at the same energy (its largest move is Lu's 0.08 Å and its highest filled level lies about 2.9 eV above the valence band); O5, 0.01 eV higher (its largest move is Gd's 0.08 Å and its highest filled level lies about 2.9 eV above the valence band); O3, 0.02 eV higher (its largest move is Gd's 0.10 Å and its highest filled level lies about 2.9 eV above the valence band); O6, 0.02 eV higher; O1, 0.02 eV higher.", "The remaining notes are on the crystal's structure and ground state.", "The magnetic order is undecided, since the lowest states are too close to rank with confidence."]}, "run_times": {"this_property": ["The learned potential PET-OMat, relaxations of a supercell with a vacancy (79 atoms, 6 defect positions): 65 s on 16 vCPUs (AMD EPYC).", "r²SCAN relaxation in a fixed cell, 7 runs (4 k-points, spin-polarised): from 76 s (79 atoms, 6 steps) to 3.2 min (79 atoms, 7 steps) on 16 vCPUs, summing to 15 min.", "r²SCAN single point, 13 runs (spin-polarised): from 48 s (79 atoms, 4 k-points) to 19 min (79 atoms, 3×3×3 k-mesh) on 16 vCPUs, summing to 81 min.", "r²SCAN single point (40 atoms, 2×2×2 k-mesh, spin-polarised): 45 s on 4 vCPUs (Intel Xeon).", "Together these used 26 vCPU-hours.", "Its runs, timed or not, include those on the perfect crystal, but not any shared ones behind its element's energy."]}}